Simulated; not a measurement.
{"formula": "C19H13BrO2", "space_group": "P2_1", "property": "spin–orbit splittings at the band edges", "method": {"name": "r²SCAN with spin–orbit coupling", "program": "dft", "known_error": "In our tests on 11 semiconductors with no atom heavier than tellurium, r²SCAN's split-off energies were typically 5% under the measured ones (in Carrier and Wei, arXiv:cond-mat/0403409), while its gaps are usually too narrow, and its spin splittings have had only one test against measurement (Sakano et al., arXiv:1205.3005)."}, "notes": ["The bands, and so the gap, were made self-consistent with spin–orbit coupling, with no atom moved.", "Coordinates of k are in the reciprocal axes of the conventional cell.", "The remaining notes are on the crystal's structure and ground state.", "In a crystal of molecules, the gap in r²SCAN+rVV10 was typically 35 to 45% narrower than by G₀W₀ in our tests."], "structure": {"cell": {"a": 8.283, "b": 5.507, "c": 15.675, "beta": 99.61}, "sites": [["C", "2a", 0.0251, 0.0067, 0.4284], ["C", "2a", 0.0375, 0.6397, 0.3452], ["C", "2a", 0.0519, 0.3091, 0.6164], ["C", "2a", 0.1507, 0.6438, 0.9963], ["C", "2a", 0.163, 0.5777, 0.9131], ["C", "2a", 0.1937, 0.0314, 0.4373], ["C", "2a", 0.2055, 0.6673, 0.3508], ["C", "2a", 0.2269, 0.8575, 0.0325], ["C", "2a", 0.2529, 0.7221, 0.8631], ["C", "2a", 0.2839, 0.8628, 0.3982], ["C", "2a", 0.2681, 0.6596, 0.7773], ["C", "2a", 0.313, 0.5, 0.3098], ["C", "2a", 0.3147, 0.0025, 0.9856], ["C", "2a", 0.3303, 0.9381, 0.9], ["C", "2a", 0.3584, 0.7994, 0.7302], ["C", "2a", 0.423, 0.0779, 0.8501], ["C", "2a", 0.447, 0.6492, 0.2789], ["C", "2a", 0.4398, 0.0092, 0.7677], ["C", "2a", 0.4636, 0.887, 0.4098], ["H", "2a", 0.0243, -0.0119, 0.6902], ["H", "2a", 0.0467, 0.6385, 0.5428], ["H", "2a", 0.0823, 0.5317, 0.0344], ["H", "2a", 0.1052, 0.4127, 0.8849], ["H", "2a", 0.183, 0.2865, 0.6214], ["H", "2a", 0.2156, 0.9071, 0.0982], ["H", "2a", 0.2068, 0.4975, 0.7494], ["H", "2a", 0.2575, 0.1804, 0.4738], ["H", "2a", 0.3682, 0.3608, 0.3551], ["H", "2a", 0.3736, 0.167, 0.0136], ["H", "2a", 0.3675, 0.7488, 0.6642], ["H", "2a", 0.3911, 0.7981, 0.2379], ["H", "2a", 0.4844, 0.2394, 0.8788], ["O", "2a", 0.4546, 0.5143, 0.5365], ["O", "2a", 0.4573, 0.2562, 0.6438], ["Br", "2a", 0.1903, 0.3184, 0.2121]], "relaxed_in": "r²SCAN+rVV10", "starting_structure": "a measured one from the Crystallography Open Database"}, "values": {"r²SCAN_gap_without_the_coupling_eV": 2.89, "r²SCAN_gap_with_the_coupling_eV": 2.89, "valence_top_at": "zone-boundary point k = (0.5, 0.5, 0)", "conduction_bottom_at": "near k = (0.5, 0.42, −0.04)", "valence_spin_splitting_meV": 0, "conduction_spin_splitting_meV": 1}, "ground_state": {"method": "r²SCAN+rVV10", "program": "dft", "energy_above_hull_meV_per_atom": 194, "magnetic_order": "none"}, "notes_on_the_results": {"notes": ["Without the coupling, neither edge is a threefold level that lies clear of the other bands, so no split-off energy is given.", "Spins at the valence edge: the band's two branches lie within 1 meV of each other. At the zone-boundary point k = (0.5, 0.5, 0) the level is fourfold, or nearly, so no one linear coefficient describes it. In the directions that were tried, a step of 0.004 Å⁻¹ parts the two levels nearest the gap as an α of up to 0.06 eV Å would, which doesn't count.", "Spins at the conduction edge: the band's two branches lie within 1 meV of each other. The edge lies 0.097 Å⁻¹ from the zone-boundary point k = (0.5, 0.5, 0), where time reversal makes them meet, and 17 meV lower than the band there. That is more than the splitting, so the edge has been moved by something else, and no linear coefficient describes it."]}, "run_times": {"this_property": ["r²SCAN single point, 2 runs (70 atoms): 21 s (18 k-points) and 38 s (60 k-points) on 16 vCPUs (Intel Xeon).", "r²SCAN single point with band energies, 3 runs (70 atoms, 18 k-points): from 23 s (bands at 43 k-points) to 58 s (bands at 32 k-points) on 16 vCPUs, summing to 2.0 min.", "r²SCAN+SOC single point with band energies (70 atoms, 18 k-points, with a search for the band edges over many further k-points): 2.0 min on 16 vCPUs (AMD EPYC).", "Together these used 79 vCPU-minutes."]}}